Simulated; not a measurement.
{"formula": "YPd4Cu2Ga", "space_group": "R-3m", "property": "relaxed structure and formation energy", "method": {"name": "r²SCAN", "program": "dft", "known_error": "On alloys and other crystals with few anions or none in our tests, it missed measured formation enthalpies by 0.05 eV per atom and volumes by 1.5% on average. Its competing phases and elements may have used any of our builds. Put on one zero, their energies agreed within 0.13 meV per atom in nine of ten, but about one magnetic run in fifty ended in another state."}, "notes": ["A learned potential took the relaxation's first steps, and DFT finished it. No distortion of lower symmetry was looked for, except any that an order of spins or orbitals brings, so the crystal may be unstable against one.", "The hull is built from a list of measured and predicted phases of these elements, in the same method. Most of those were relaxed by a learned potential and then loosely by DFT, which in a few left the potential's cell as it was.", "In our tests the cohesive energies of 22 transition metals missed by 0.4 eV per atom on average, and a compound carries its elements' errors in proportion.", "The states at the Fermi level are averaged over about 0.1 eV.", "A label such as Pd1 counts that element's sites, in the structure's order.", "The formation energy is relative to hcp Y (ferromagnetic in r²SCAN, unlike the real metal; the moments lower that metal by about 40 meV per Y atom), fcc Pd (ferromagnetic in r²SCAN, unlike the real metal; the moments lower that metal by about 10 meV per Pd atom), fcc Cu and α-Ga.", "Our list of phases has no other structure of this formula, so none was compared."], "caution": "Some of these results are doubtful; see the notes after them.", "values": {"formation_energy_eV_per_atom": -0.531, "energy_above_hull_meV_per_atom": 101, "cohesive_energy_eV_per_atom": 4.42, "band_gap_eV": 0.0, "states_at_fermi_level_per_eV_per_atom": 0.45, "unenhanced_sommerfeld_coefficient_mJ_per_K2_per_mol_of_atoms": 1.06, "density_g_per_cm3": 9.58, "volume_Å3_per_atom": 15.42, "magnetic_order": "none", "dimensions_of_bonding": 3, "is_polar": false, "nearest_neighbours_Å": {"Pd–Ga": 2.43, "Pd–Cu": 2.59, "Y–Pd": 2.83}, "neighbours": {"Y": "8 Pd (6 at 2.83 and 2 at 2.91 Å) and 6 Cu at 3.11 Å", "Pd1": "3 Ga at 2.65 Å, 4 Cu (1 at 2.69 and 3 at 2.76 Å), 1 Y at 2.91 Å and 6 Pd (3 at 2.99 and 3 at 3.01 Å)", "Pd2": "1 Ga at 2.43 Å, 4 Cu (3 at 2.59 and 1 at 3.08 Å), 3 Y at 2.83 Å and 3 Pd at 3.01 Å", "Cu": "8 Pd at 2.59 to 3.08 Å and 3 Y at 3.11 Å", "Ga": "8 Pd (2 at 2.43 and 6 at 2.65 Å) [cube]"}, "shortest_distances_of_other_pairs_Å": {"Cu–Ga": 3.16}, "lowest_mixture_of_other_formulas": [{"formula": "Y4Pd12Ga", "space_group": "Im-3m", "share_of_atoms": 0.472, "formation_energy_eV_per_atom": -0.91, "structure_is_from": "Alexandria"}, {"formula": "Cu", "share_of_atoms": 0.208}, {"formula": "Pd2CuGa", "space_group": "I4/mmm", "share_of_atoms": 0.167, "formation_energy_eV_per_atom": -0.495, "structure_is_from": "OQMD"}, {"formula": "YPd6Ga4", "space_group": "P-6m2", "share_of_atoms": 0.153, "formation_energy_eV_per_atom": -0.785, "structure_is_from": "Alexandria"}], "energy_above_that_mixture_meV_per_atom": 101}, "structure": {"cell": {"a": 4.385, "c": 22.223}, "sites": [["Y", "3a", 0, 0, 0], ["Pd", "6c", 0, 0, 0.1308], ["Pd", "6c", 0, 0, 0.3907], ["Cu", "6c", 0, 0, 0.2519], ["Ga", "3b", 0, 0, 0.5]], "relaxed_in": "r²SCAN", "before_relaxation": {"source": "a calculated one from the Alexandria database", "space_group": "R-3m", "cell": {"a": 4.441, "c": 22.423}, "sites": [["Y", "3a", 0, 0, 0], ["Pd", "6c", 0, 0, 0.1307], ["Pd", "6c", 0, 0, 0.3903], ["Cu", "6c", 0, 0, 0.2525], ["Ga", "3b", 0, 0, 0.5]]}}, "notes_on_the_results": {"notes": ["In a separate calculation of its elastic constants at 0 K, a strain lowered the structure's energy, so it came out mechanically unstable. These values are for it undistorted.", "No lower state came from starting with parallel or opposed spins."]}, "run_times": {"relaxation_and_ground_state": ["The learned potential PET-MAD, first guess at the structure, which DFT may not use (8 atoms): 10 s on 4 vCPUs (AMD EPYC).", "r²SCAN single point, 9 runs: from 9 s (8 atoms, 256 k-points, light settings) to 42 s (16 atoms, 128 k-points, spin-polarised, light settings) on 4 vCPUs (Intel Xeon), summing to 3.3 min.", "r²SCAN single point, 2 runs (16 atoms, 128 k-points, spin-polarised, light settings): 20 s each on 16 vCPUs (Intel Xeon).", "r²SCAN relaxation (8 atoms, 338 k-points, 6 steps): 21 s on 4 vCPUs (Intel Xeon).", "r²SCAN single point with band energies (8 atoms, 392 k-points, bands at 180 k-points): 33 s on 4 vCPUs (Intel Xeon).", "Together these used 28 vCPU-minutes."]}}